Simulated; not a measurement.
{"formula": "BeIn2S4", "space_group": "I-42m", "property": "relaxed structure and formation energy", "method": {"name": "r²SCAN", "program": "dft", "known_error": "On compounds other than oxides and halides in our tests, it missed measured formation enthalpies by 0.06 eV per atom and volumes by 1.6% on average. Its competing phases and elements may have used any of our builds. Put on one zero, their energies agreed within 0.13 meV per atom in nine of ten, but about one magnetic run in fifty ended in another state."}, "notes": ["A learned potential took the relaxation's first steps, and DFT finished it. No distortion of lower symmetry was looked for, except any that an order of spins or orbitals brings, so the crystal may be unstable against one.", "The hull is built from a list of measured and predicted phases of these elements, in the same method. Most of those were relaxed by a learned potential and then loosely by DFT, which in a few left the potential's cell as it was.", "The formation energy is relative to hcp Be, tetragonal In and orthorhombic S₈.", "The gap in r²SCAN is typically 20 to 30% too narrow, by our tests."], "structure": {"cell": {"a": 5.63, "c": 10.083}, "sites": [["Be", "2a", 0, 0, 0], ["In", "4d", 0, 0.5, 0.25], ["S", "8i", 0.2306, 0.2306, 0.1046]], "relaxed_in": "r²SCAN", "before_relaxation": {"source": "a calculated one, made by putting other elements into a structure from the Materials Project or the Crystallography Open Database and relaxing it with the learned potential PET-OMat", "space_group": "I-42m", "cell": {"a": 5.687, "c": 10.116}, "sites": [["Be", "2a", 0, 0, 0], ["In", "4d", 0, 0.5, 0.25], ["S", "8i", 0.2286, 0.2286, 0.104]]}}, "values": {"formation_energy_eV_per_atom": -0.878, "energy_above_hull_meV_per_atom": 19, "cohesive_energy_eV_per_atom": 3.79, "band_gap_eV": 2.18, "gap_is_direct": false, "least_direct_gap_eV": 2.19, "density_g_per_cm3": 3.81, "volume_Å3_per_atom": 22.83, "magnetic_order": "none", "dimensions_of_bonding": 3, "is_polar": false, "nearest_neighbours_Å": {"Be–S": 2.12, "In–S": 2.48}, "neighbours": {"Be": "4 S at 2.12 Å [BeS₄ tetrahedron, angles 104 to 120°]", "In": "4 S at 2.48 Å [InS₄ tetrahedron]", "S": "1 Be at 2.12 Å and 2 In at 2.48 Å"}, "shortest_distances_of_other_pairs_Å": {"Be–In": 3.78, "In–In": 3.98}, "lowest_mixture_of_other_formulas": [{"formula": "In2S3", "space_group": "I4_1/amd", "share_of_atoms": 0.714, "formation_energy_eV_per_atom": -0.767, "structure_is_from": "the Materials Project"}, {"formula": "BeS", "space_group": "F-43m", "share_of_atoms": 0.286, "formation_energy_eV_per_atom": -1.222, "structure_is_from": "the Materials Project"}], "energy_above_that_mixture_meV_per_atom": 19}, "notes_on_the_results": {"notes": ["Through its 4 S, Be shares corners with 8 In. Through its 4 S, In shares corners with 4 Be and 4 In (In–S–In 107°).", "Another structure of this formula, one built by analogy with a form of MgIn₂S₄, in space group Fd-3m, lies 70 meV per atom above the crystal.", "No moments survive from a start with parallel spins.", "The band gap is indirect, from a point near k = (0.5, 0, 0) to Γ. The least direct gap lies at Γ. Here k is in the reciprocal axes of the conventional cell."]}, "run_times": {"relaxation_and_ground_state": ["r²SCAN single point, 2 runs (7 atoms): 7 s (75 k-points, spin-polarised) and 10 s (245 k-points) on 4 vCPUs (Intel Xeon).", "r²SCAN relaxation (7 atoms, 75 k-points, 4 steps): 6 s on 4 vCPUs (Intel Xeon Platinum 8488C).", "r²SCAN single point with band energies, 3 runs (7 atoms, 75 k-points): from 4 s (bands at 10 k-points) to 10 s (bands at 61 k-points) on 4 vCPUs (Intel Xeon), summing to 20 s.", "Together these used 2.9 vCPU-minutes."]}}